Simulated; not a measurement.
{"material": "amorphous Ga₃₂In₂₄Sn₂₄Zn₂₀ oxide", "nominal_atomic_percent": {"Ga": 12.7, "In": 9.52, "O": 60.32, "Sn": 9.52, "Zn": 7.94}, "how_its_cells_were_made": "The learned potential PET-MAD-S 1.6 cooled 6 melts of about 99 atoms (starting temperature 3200 to 4100 K) at 71 to 89 K/ps, with its pressure corrected to DFT's, to 45% of their starting temperature, and then to 300 K in a few ps. VASP, in r²SCAN+rVV10 without spin, then relaxed each glass's atoms and volume at 0 K. Springs kept the hot anions from pairing. So fast a quench leaves more disorder than a real glass has, and the composition may really crystallise or unmix.", "cell": "Number 1 of 6. One cell's values scatter about the glass's.", "atoms_in_the_cell": {"Ga": 13, "In": 9, "O": 61, "Sn": 10, "Zn": 8}, "structure": {"method": "A learned potential's quench, last relaxed in r²SCAN+rVV10 by our DFT code.", "cubic_cell_side_angstrom": 10.779, "positions_angstrom": {"Ga": [[6.3, 10.31, 2.54], [3.45, 6.11, 10.11], [6.39, 6.64, 9.17], [8.66, 8.04, 7.08], [8.63, 7.91, 4.13], [4.0, 8.36, 7.73], [2.2, 4.26, 7.1], [2.43, 2.98, 9.9], [4.94, 5.65, 2.73], [9.92, 0.6, 4.68], [8.47, 4.9, 6.92], [6.98, 7.48, 1.31], [4.39, 0.74, 8.0]], "In": [[8.78, 2.14, 7.67], [10.38, 2.69, 1.72], [4.06, 3.42, 4.95], [9.79, 9.99, 1.87], [7.96, 3.6, 4.41], [2.17, 0.01, 10.46], [0.76, 8.7, 4.81], [5.98, 6.45, 6.11], [3.47, 0.06, 4.39]], "O": [[3.94, 3.49, 7.09], [9.41, 5.66, 0.57], [1.62, 6.82, 4.12], [0.2, 0.59, 0.25], [6.79, 4.77, 9.82], [0.86, 9.55, 8.84], [9.83, 6.55, 4.14], [10.77, 6.55, 9.25], [2.11, 8.85, 6.65], [5.35, 1.88, 9.16], [8.55, 3.6, 2.49], [3.3, 0.7, 6.37], [4.97, 7.02, 10.47], [10.54, 1.03, 7.94], [5.98, 0.18, 7.01], [2.39, 9.34, 3.59], [8.68, 9.57, 8.02], [7.52, 5.41, 5.33], [2.9, 7.1, 8.6], [6.08, 10.12, 10.14], [7.11, 3.38, 7.21], [3.94, 7.15, 2.76], [8.53, 1.51, 5.5], [10.38, 7.93, 6.49], [0.45, 4.52, 2.86], [2.46, 1.34, 8.78], [1.32, 5.87, 6.66], [9.73, 4.09, 5.59], [7.51, 7.44, 10.37], [7.8, 0.27, 1.72], [10.36, 1.04, 2.95], [1.36, 3.9, 8.66], [3.88, 4.23, 2.19], [7.49, 8.19, 5.55], [3.7, 9.93, 8.66], [2.21, 6.34, 0.7], [4.51, 8.01, 5.88], [6.01, 2.75, 4.38], [9.21, 3.15, 10.76], [4.71, 5.44, 4.61], [6.59, 5.71, 1.94], [0.34, 8.21, 2.03], [5.8, 8.7, 1.91], [9.45, 4.05, 8.23], [3.48, 1.92, 3.55], [5.65, 10.54, 4.26], [3.82, 4.28, 9.83], [2.98, 9.23, 0.65], [2.99, 1.86, 0.51], [8.43, 7.97, 2.33], [9.39, 9.25, 10.77], [9.62, 9.55, 4.13], [5.14, 0.54, 1.51], [0.73, 0.09, 5.47], [1.05, 3.67, 0.36], [8.02, 6.5, 7.79], [5.89, 8.17, 7.98], [1.96, 3.8, 5.3], [5.32, 5.68, 7.89], [8.18, 1.02, 9.41], [6.24, 2.82, 0.91]], "Sn": [[0.48, 5.19, 4.8], [1.05, 7.52, 7.86], [4.41, 2.34, 1.81], [10.49, 4.56, 9.82], [9.88, 10.58, 9.44], [5.48, 3.79, 8.53], [1.55, 0.08, 7.31], [6.72, 1.04, 0.05], [2.29, 7.96, 2.0], [7.71, 4.32, 0.79]], "Zn": [[6.5, 1.29, 5.5], [4.82, 8.94, 0.14], [10.15, 6.44, 2.21], [5.95, 9.38, 5.82], [9.42, 7.43, 10.3], [2.01, 4.72, 1.77], [6.86, 9.82, 8.49], [3.4, 7.06, 4.67]]}}, "density": {"method": "The volume that VASP's r²SCAN+rVV10 gave after the learned potential's quench.", "known_error": "It was 4% from the measured density (root mean square) in 45 oxide glasses and dense films.", "g_per_cm3": 6.13}, "thermal_conductivity": {"method": "Calculated by the harmonic theory of Allen and Feldman, in r²SCAN+rVV10 without spin, by our plane-wave PAW DFT code. That relaxed the cell's atoms again at its volume, to 0.003 eV/Å, and found its force constants by perturbation theory, at 500 eV and Γ. They were interpolated to 4×4×4 wavevectors, with the long-ranged forces of the Born charges. A mode's diffusivity sums its couplings to the others by the heat flux, and we gave that sum's delta function a Gaussian's standard deviation of 1 meV, which is four spacings of the lower half of the modes. The modes have Bose–Einstein statistics, and the structure is frozen at every temperature. Anharmonicity, the long free paths of sound waves, any electrons' heat and a film's interfaces are left out.", "known_error": "It usually reads low, and it failed its check on films. For about 55 bulk oxide glasses at room temperature, it gave a median 0.8 of the measured value, and 0.65 to 1.1 for eight in ten. About a quarter of those were measured as diffusivities, which we multiplied by our own heat capacities. For 19 oxide and nitride films the median was 0.8 too, but that range was 0.5 to 1.6, and it predicted the changes between one laboratory's films no better than assuming none. In–Zn and In–Ga–Zn oxides read 0.45 to 0.75, and no oxide of Hf or Zr could be checked. Other temperatures are nearly unchecked, and the cold values can be much lower still, as Si₃N₄'s was at 100 K.", "at_300_k_w_per_m_k": 0.825, "along_x_y_and_z_at_300_k_w_per_m_k": [0.856, 0.802, 0.817], "by_temperature_w_per_m_k": {"100 K": 0.474, "150 K": 0.618, "200 K": 0.714, "250 K": 0.78, "300 K": 0.825, "400 K": 0.88, "500 K": 0.911, "600 K": 0.929}}, "dielectric_response": {"method": "Perturbation theory in r²SCAN+rVV10 by our DFT code, on a shifted 2×2×2 mesh, with the ions' part from the harmonic modes at Γ. One soft mode can dominate that part in a cell.", "known_error": "These weren't themselves checked against measurements. In 356 oxide cells both constants were a median 2% above those of a method in VASP, whose static constant erred by about 25% against measured oxides. That one was 1.6 to 1.8 times too high for five of nine films with much La or Zr, and only 0.4 to 0.6 of the four highest measured constants, those of Nb₂O₅, SrTa₂O₆, LaLuO₃ and a bismuth borate.", "electronic_dielectric_constant": 4.12, "static_dielectric_constant": 18.5, "mean_born_charges_e": {"Ga": 2.94, "In": 3.31, "O": -2.06, "Sn": 4.09, "Zn": 2.12}}, "run_times": ["r²SCAN+rVV10 relaxation, perturbation theory with a field and Allen–Feldman sums in our DFT code (101 atoms): 516 s on 16 vCPUs (AMD EPYC)."]}